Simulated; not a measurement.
{"formula": "Tl6SI4", "space_group": "P4/mnc", "property": "lattice thermal conductivity", "of": {"temperature_K": 600}, "method": {"name": "the phonons' Boltzmann equation with three-phonon, four-phonon and isotope scattering, and wave-like tunnelling between branches, on forces from r²SCAN+rVV10", "program": "The DFT code, phono3py 4.13 and FourPhonon 1.3, with our own scripts for the force constants", "known_error": "In our tests near 300 K, some in PBEsol, crystals that were too anharmonic for this method or had imaginary modes came out at 0.3 to 4 times the measured value."}, "notes": ["An element's sites are numbered in the order in which the structure lists them.", "Wavevectors q are in the reciprocal axes of the conventional cell.", "The vibrations are calculated without spin–orbit coupling, which can shift them with such heavy atoms.", "The remaining notes are on the crystal's structure and ground state.", "Without spin–orbit coupling, the gap in r²SCAN+rVV10 of a halide of Tl or Pb is typically about 10% too narrow.", "With spin–orbit coupling a gap in r²SCAN+rVV10 is usually too narrow, so it needn't be nearer the real one than the gap without."], "caution": "Some of these results are doubtful; see the notes after them.", "values": {"conductivity_W_per_m_K": null}, "structure": {"cell": {"a": 9.123, "c": 9.635}, "sites": [["Tl", "4e", 0, 0, 0.2999], ["Tl", "8h", 0.1086, 0.3106, 0], ["S", "2a", 0, 0, 0], ["I", "8g", 0.1623, 0.6623, 0.25]], "relaxed_in": "r²SCAN+rVV10", "starting_structure": "a measured one from the Crystallography Open Database"}, "ground_state": {"method": "r²SCAN+rVV10", "program": "dft", "energy_above_hull_meV_per_atom": 0, "magnetic_order": "none"}, "notes_on_the_results": {"notes": ["The conductivity isn't settled, since in displacements as large as thermal motion's at 600 K the cubic forces are 44.6% of the harmonic ones, and we trust force constants of the lattice at rest only up to 30%. The fitted force constants give no imaginary phonon.", "Its phonons' widths are on average 18.5% of their frequencies, counting none as over 100%, where we trust this perturbation theory only up to 8%. Without four-phonon scattering, whose calculated rates are unsure once they are so high, the mean width would be 10.6%. The solution itself came to 0.20 W/(m K), as a mean over directions. That and the figures below may be far off, and count as no values. In our tests, crystals that were too anharmonic mostly came out at 0.4 to 0.9 times their measured conductivities, but CuI at 4 times. The force constants were fitted to the forces in 62 randomly displaced supercells, with Born charges found by perturbation theory with r²SCAN.", "By direction, the solution came to 0.21 W/(m K) in the plane of a and b, and 0.19 along c.", "The heat capacity is 1.13 MJ/(m³ K). In displacements as large as classical thermal motion's, the cubic forces are 45% of the harmonic ones. The strongest bonds set that figure, which says little of a loosely held atom. Over all the modes, most of which carry little heat, the phonons' widths are on average 18.5% of their frequencies, and would be 10.6% without four-phonon scattering. Four-phonon collisions make 30% of the scattering of those that carry the heat.", "Half of the heat is carried by phonons below 19 cm⁻¹, and nine tenths below 184, in a spectrum that reaches 211 and whose widest gap runs from 93 to 159. Half is carried by free paths of over 1.5 nm, in modes that hold 2.9% of the heat capacity. Half is carried by phonons that are faster than 0.93 km/s, and half by those that live longer than 1.8 ps. These medians follow whichever modes still carry the heat, so more scattering can raise them.", "By frequency, in steps of 20 cm⁻¹ from zero, the shares of the heat are 53, 24, 9, 2, 0, 0, 0, 0, 1 and 9%, with 1% above 200. By branch, counted from the lowest at each wavevector, the first 6 carry 14, 17, 14, 8, 5 and 4%, and the other 60 together 37%.", "These are the 8 modes with the largest shares of the heat on this mesh of 343 wavevectors, each with its number of equivalent wavevectors, its frequency, speed and lifetime, and their joint share: branch 2 at q = (1/7, 0, 0), ×4, 7 cm⁻¹, 1.2 km/s, 23 ps, 4.5%; branch 3 at q = (1/7, 0, 0), ×4, 10 cm⁻¹, 1.9 km/s, 8.4 ps, 4.2%; branch 2 at q = (1/7, 0, 1/7), ×8, 9 cm⁻¹, 1.1 km/s, 9.0 ps, 2.7%; branch 1 at q = (1/7, 0, 0), ×4, 6 cm⁻¹, 1.2 km/s, 14 ps, 2.6%; branch 1 at q = (1/7, 0, 1/7), ×8, 8 cm⁻¹, 1.1 km/s, 9.7 ps, 2.4%; branch 3 at q = (0, 0, 1/7), ×2, 10 cm⁻¹, 2.0 km/s, 7.9 ps, 2.1%; branch 4 at q = (1/7, 1/7, 0), ×4, 15 cm⁻¹, 1.8 km/s, 5.0 ps, 1.9%; branch 3 at q = (1/7, 0, 1/7), ×8, 13 cm⁻¹, 1.3 km/s, 2.8 ps, 1.1%. The modes nearest Γ also stand for the longer waves that the mesh misses, so their shares, and those of the lowest frequencies, depend on the mesh. The four-phonon rates are sampled at random, so the lifetime and share of a mode that is scattered mostly that way can be far off.", "It would be 22% higher without four-phonon scattering, the same with one isotope of each element, and the same by relaxation times. Tunnelling between modes gives 59% of it, or 0.12 W/(m K), which is left out of the shares of the heat above. Our own correction for the longest sound waves, which phono3py's mesh samples poorly, gives 4% of the conductivity. In grains of 100 nm, whose walls scatter every phonon, it is 0.20 W/(m K), or 100% as much. That includes 0.12 W/(m K) of tunnelling, which was calculated again with the walls' scattering added to the modes' widths. Of the heat in those grains, tunnelling aside, half is carried below 19 cm⁻¹ and nine tenths below 184, and the lowest three branches carry 43%. With tunnelling, the conductivity within such a grain is 0.20 W/(m K) along a, 0.20 along b and 0.19 along c. Tunnelling isn't calculated again for the mean values without four-phonon scattering and with one isotope of each element, but is held at 0.12 W/(m K).", "By the fitted force constants, the lowest optical mode at Γ is 12 cm⁻¹, with 57% of its kinetic energy on Tl (44% on Tl1 and 14% on Tl2) and 43% on I; and the lowest mode of the waves that double the cell, at M, is 10 cm⁻¹, with 55% of its kinetic energy on Tl (43% on Tl1 and 12% on Tl2) and 45% on I. Under 40 cm⁻¹ the fit can be off by tens of cm⁻¹, and can hide a weak instability. A mode can be low because its atoms are heavy, so these shares needn't show which atom is held most loosely.", "At 600 K its phonons are strongly damped. Heat then also shifts their frequencies, which is left out, and can change the value by a third or more.", "A separate calculation of its harmonic spectrum, by frozen waves, found no imaginary mode at its own wavevectors.", "The remaining notes are on the crystal's structure and ground state.", "The ground state's band edges weren't searched for again with spin–orbit coupling, so its gap with that may be too wide."]}, "run_times": {"this_property": ["Drawing of randomly displaced supercells: 2 s on 4 vCPUs (AMD EPYC).", "r²SCAN+rVV10 single point, 66 runs: from 12 s (66 atoms, 4 k-points) to 92 s (110 atoms, 2×2×2 k-mesh) on 16 vCPUs (AMD EPYC), summing to 35 min.", "r²SCAN DFPT permittivity and Born charges with their ground state (22 atoms, 3×3×3 k-mesh, 4×4×4 k-mesh for the density and further k-points of its own for the field's response): 6.7 min on 16 vCPUs (Intel Xeon).", "phono3py and FourPhonon, phonon Boltzmann transport with three-phonon scattering and randomly sampled four-phonon processes, after a fit of force constants to given forces (22 atoms, 343 three-phonon q-points): 3.2 min on 16 vCPUs (AMD EPYC).", "Together these used 12 vCPU-hours."]}}